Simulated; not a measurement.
{"formula": "SrGaTaO5", "space_group": "C2/c", "property": "point defect", "of": {"defect": "Li on Sr's site"}, "method": {"name": "HSE06 supercell at one k-point, with the atoms held where r²SCAN left them after a search in PBEsol, and corrected for its size", "program": "VASP 6.6.1, with our DFT code for the band gap and the permittivities, and pydefect 0.10.1 for the correction", "known_error": "Only two deep acceptors' levels were checked, which were 0.06 and 0.13 eV deeper than measured; it binds localised holes less deeply than our study in r²SCAN, by up to 2 eV in the widest gaps."}, "notes": ["Charges from +3 to −1 were calculated, in a supercell of 80 atoms whose images lie 10.5 Å apart. There, at one mean-value k-point, away from Γ, VASP relaxed 17 defect structures with PBEsol, and then, with r²SCAN, the best at each charge that the defect held. A relaxation stops, often at its first step in the second functional, once it is predicted to gain under 4 meV more in the first or 8 meV in the second, and that gain is counted. One that runs out of steps may have up to 50 meV left. The size correction (after Kumagai and Oba) uses a static permittivity of 13 to 38 by axis.", "This Li has no valence electron left to give once the defect's charge is −1, so at +1 the further holes are on the host's atoms. Only the nearest neighbours are listed, so longer bonds may be left out.", "In such a compound of Ta, HSE06's gap may be too wide as well as too narrow, and the levels' depths err with it.", "The remaining notes are on the crystal's structure and ground state.", "In a wide-gap oxide of Ti, V, Nb, Ta, Mo or W, the gap in r²SCAN is typically 0 to 15% below the measured edge of absorption, by our tests."], "caution": "Some of these results are doubtful; see the notes after them.", "values": {"host_band_gap_eV": 5.22, "stable_charges": null, "transition_levels": [{"charges": "+2/+1", "above_valence_band_eV": null, "below_conduction_band_eV": null}, {"charges": "+1/-1", "above_valence_band_eV": null, "below_conduction_band_eV": null}]}, "structure": {"cell": {"a": 6.912, "b": 9.239, "c": 7.482, "beta": 113.98}, "sites": [["Sr", "4e", 0, 0.3301, 0.25], ["Ga", "4e", 0, 0.6864, 0.25], ["Ta", "4a", 0, 0, 0], ["O", "4e", 0, 0.062, 0.25], ["O", "8f", 0.0961, 0.2008, 0.5999], ["O", "8f", 0.2003, 0.4402, 0.9129]], "relaxed_in": "r²SCAN", "starting_structure": "a calculated one from the Alexandria database"}, "ground_state": {"method": "r²SCAN", "program": "our DFT code", "energy_above_hull_meV_per_atom": 0, "magnetic_order": "none"}, "notes_on_the_results": {"notes": ["VASP then ran HSE06 on four of the defect's structures and on the perfect cell, with the atoms held. Those are the states that were stable in r²SCAN or might become so, and the hybrid hasn't tested any other charge. The valence-band top is the perfect cell's highest level, moved by r²SCAN's step from its k-point to the true top, and the gap of 5.2 eV is HSE06's by our DFT code. These values leave out spin–orbit coupling, which narrows the ground state's gap by 0.05 eV.", "The study in r²SCAN has these doubts. The closed shell at a charge of +1 came out unstable beside a stable open one, from whose structure it wasn't started. So a lower form or spin of it may have been missed, and its energy and levels aren't settled. By this method a hole also traps itself in the perfect crystal, by 0.84 eV, so no more than the rest of its depth binds it to the defect. The hybrid ran only on its structures, so a level beside a charge of +1 isn't settled here either.", "As the Fermi level rises through the gap, the defect's charge seems to go from +2 to +1, then −1. (+2/+1) isn't settled, and came out 0.52 eV above the valence-band top and 4.70 eV below the conduction-band bottom. (+1/−1) isn't settled, and came out 0.80 eV above the valence-band top and 4.42 eV below the conduction-band bottom. It takes more than one electron at once, but there the charge 0 lies 0.01 eV higher, so near that a negative U isn't shown.", "Counting from the valence-band top, the study from r²SCAN's energies, in the same gap, has (+2/0) unsettled at 0.45 eV; (0/−1) at 1.21 eV. That study's energy at a charge of 0 isn't plain r²SCAN's, whose self-interaction tends to spread a carrier. The trapped hole's energy is taken from its orbital, as calculated in the same structure without that carrier. Not all of that study's levels are settled.", "At a charge of −1, it has 4 O at 1.95 to 2.56 Å, where Sr had 7 O at 2.48 to 2.70 Å (of which 3 O are now 3.28 to 3.55 Å away), and lies 0.9 Å off the site. At a charge of +1, it has 3 O at 2.01 Å, where Sr had 7 O at 2.48 to 2.70 Å (of which 4 O are now 2.82 to 3.31 Å away), and lies 0.7 Å off the site, and one O atom has moved 1.6 Å off its site, and two O have formed a bond of 1.51 Å. At a charge of +2, with one unpaired electron and 51% of the atoms' spin on one O, it has 4 O at 1.99 to 2.74 Å, where Sr had 7 O at 2.48 to 2.70 Å (of which 3 O are now 2.80 to 3.24 Å away), and lies 0.6 Å off the site, and one O atom has moved 1.7 Å off its site, and two O have formed a bond of 1.42 Å.", "At a charge of +2, HSE06 leaves a force of 1.9 eV/Å, net of any in the perfect cell, on an atom, so that state might gain up to some tenths of an eV by relaxing. With self-interaction taken out, the study in r²SCAN traps a hole 1.21 eV from the valence-band top, at a charge of 0. Methods can differ by half an eV or more on such a carrier, even on one structure."]}, "run_times": {"this_property": ["Our DFT code, r²SCAN single point (16 atoms, 45 k-points): 3 s on 4 vCPUs (AMD EPYC 9R05).", "Our DFT code, HSE06 single point with band energies (16 atoms, 24 k-points, bands at 1 k-point): 41 s on 16 vCPUs (AMD EPYC).", "Our DFT code, r²SCAN single point with band energies (16 atoms, 100 k-points, bands at 4 k-points): 12 s on 4 vCPUs (Intel Xeon 6975P-C).", "Our DFT code, r²SCAN DFPT Γ-point phonons, permittivity and Born charges with their ground state (16 atoms, 45 k-points, further k-points of its own for the field's response): 27 s on 16 vCPUs (AMD EPYC).", "pydefect, finite-size charge corrections, 34 runs: 2 to 4 s each on 4 vCPUs, summing to 79 s.", "Its runs, timed or not, include those on the perfect crystal, and the semilocal search for the defect's structures."]}}